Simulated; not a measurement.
{"formula": "GeSi2S6", "space_group": "C2/c", "property": "Bader charges", "method": {"name": "r²SCAN, with Bader's analysis of the density", "program": "our DFT code", "known_error": "In our tests on over 100 crystals, our DFT code's and VASP's mean charges of an element differed by 0.01 e in the median, and by about 0.3 e at most, in perchlorates, where our DFT code's match a calculation with all the electrons."}, "notes": ["Sites are numbered by element in the order of the structure's list, and are given only where an element's atoms differ by 0.05 e or more.", "A Bader charge is not an oxidation state: in a salt it's usually smaller, and in an alloy it also counts how the atoms share the space.", "Our own script averages the atoms' charges, and gives any maximum of the density on a bond between two like atoms of a non-metal or metalloid to those atoms.", "The remaining notes are on the crystal's structure and ground state.", "The gap in r²SCAN is typically 20 to 30% too narrow, by our tests."], "values": {"mean_charges_e": {"Ge": 1.43, "Si": 2.67, "S": -1.13}, "charges_of_unlike_sites_e": {"S1": -1.04, "S2": -1.01, "S3": -1.34}, "mean_basin_volumes_Å3": {"Ge": 13.0, "Si": 5.9, "S": 30.2}}, "structure": {"cell": {"a": 12.438, "b": 12.749, "c": 5.824, "beta": 116.71}, "sites": [["Ge", "4e", 0, 0.2118, 0.25], ["Si", "8f", 0.2203, 0.4191, 0.3531], ["S", "8f", 0.0993, 0.1031, 0.5835], ["S", "8f", 0.1194, 0.2913, 0.1137], ["S", "8f", 0.1698, 0.4324, 0.6561]], "relaxed_in": "r²SCAN", "starting_structure": "a calculated one from the Alexandria database"}, "ground_state": {"method": "r²SCAN", "program": "our DFT code", "energy_above_hull_meV_per_atom": 64, "magnetic_order": "none"}, "run_times": {"this_property": ["Our DFT code, r²SCAN single point with Bader charges (18 atoms, 90 k-points): 11 s on 16 vCPUs (AMD EPYC)."]}}